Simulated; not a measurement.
{"formula": "SrHfO3", "space_group": "P4mm", "property": "lattice thermal conductivity", "of": {"temperature_K": 300}, "method": {"name": "harmonic phonons by finite displacements in r²SCAN", "program": "Our DFT code for the forces and phonopy 4.13 for the interpolation, with our own scripts for the force constants and sums", "known_error": "In our tests of r²SCAN, 11 of 136 crystals with a measured structure had an imaginary mode, and in 7 crystals whose lowest mode was at 20i to 73i cm⁻¹, VASP's lay within 9 cm⁻¹ of it."}, "notes": ["The values leave out spin–orbit coupling.", "The remaining notes are on the crystal's structure and ground state.", "The gap in r²SCAN is typically 20 to 30% too narrow, by our tests."], "caution": "Some of these results are doubtful; see the notes after them.", "structure": {"cell": {"a": 4.118, "c": 4.12}, "sites": [["Sr", "1a", 0, 0, 0], ["Hf", "1b", 0.5, 0.5, 0.4885], ["O", "1b", 0.5, 0.5, 0.9847], ["O", "2c", 0.5, 0, 0.4786]], "relaxed_in": "r²SCAN", "starting_structure": "a calculated one from the Materials Project"}, "values": {"conductivity_W_per_m_K": null}, "ground_state": {"method": "r²SCAN", "program": "our DFT code", "energy_above_hull_meV_per_atom": 39, "magnetic_order": "none"}, "notes_on_the_results": {"notes": ["No conductivity was calculated, since the Boltzmann equation needs every phonon to be real.", "There are imaginary modes at 10 of the 18 wavevectors that were calculated. The lowest calculated mode is 168i cm⁻¹ at A. It has 100% of its kinetic energy on O. O moves furthest. So the crystal would distort at 0 K, unless zero-point motion prevents it. Heat can make such a structure stable, which harmonic phonons can't show.", "The remaining notes are on the crystal's structure and ground state.", "The crystal lies 39 meV per atom above another structure of this formula, one from the Materials Project in space group Pnma."]}, "run_times": {"this_property": ["Our DFT code, r²SCAN single point, 96 runs: from 9 s (5 atoms, 128 k-points) to 52 s (20 atoms, 32 k-points) on 4 vCPUs (Intel Xeon), summing to 53 min.", "Our DFT code, r²SCAN DFPT permittivity and Born charges with their ground state (5 atoms, 128 k-points, further k-points of its own for the field's response): 20 s on 4 vCPUs (Intel Xeon).", "phonopy, phonon spectrum and thermal properties from given force constants (5 atoms): 2 s on 4 vCPUs (AMD EPYC).", "phonopy, phonon density of states from given force constants (5 atoms): 2 s on 4 vCPUs (AMD EPYC).", "Together these used 3.5 vCPU-hours."]}}